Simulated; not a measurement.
{"material": "amorphous As₃₁Se₅₈Te₁₁", "family": "selector and phase-change alloys", "design": {"base": "Se", "second": "As", "second_percent": 31, "third": "Te", "third_percent": 11, "fourth": null, "fourth_percent": 0}, "nominal_atomic_percent": {"As": 31.0, "Se": 58.0, "Te": 11.0}, "method": "A learned potential (a NEP) cooled 6 melts of about 100 atoms (starting temperature 1200 K) at 0.7 K/ps, under 0.3 GPa, and another, PET-MAD, annealed them. r²SCAN+rVV10 then relaxed each glass's atoms and volume at 0 K. The melts were cooled under a load, which was chosen to bring six trial glasses near their measured densities. So fast a quench leaves more disorder than a real glass has, and the composition may really crystallise or unmix. VASP then calculated the cells in r²SCAN+rVV10 at one k-point, without spin. A learned potential proposes how the ions follow a strain or a field, and directions in which it slides are pinned. That can leave one cell's modulus a fifth too high. The moduli are Voigt's averages, an upper bound. Neighbours are counted within 0.4 Å of the sum of their covalent radii but not across four-membered rings, and their means are over the atoms. The mean bond length averages each kind of bond's median. The formation energy is from the elements' crystals and molecules, with no correction. The electrons' responses are plain r²SCAN's. The spectrum is of independent electrons on a finer mesh, with the empty bands raised by HSE06's shift. Tauc's line is fitted where α is 100,000 to 400,000 per cm. The index is at 1550 nm, from that spectrum alone. The index leaves out the defects' absorption, below the Tauc gap or under 0.25 eV in r²SCAN. A nearly gapless cell's index can be a fifth from the others'.", "check_against_measurements": {"summary": "Against measurements on chalcogenide films and glasses, this method's mean error, and its root-mean-square error in a change, were: density 3% low and 4% (32 cases, and 1 with no value); Young's modulus 14% low and 20% (32 cases); index 7% high and 11% (18 cases); dielectric constant κ 4% high and 24% (8 cases, and 2 with no value); Tauc gap 22% low and 29% (27 cases). Over amorphous materials of all sorts, they were 1% high and 2% for 50 bond lengths, and 1% high and 13% for 53 coordination numbers. Between like materials the Tauc gap did no better than predicting no change. There were too few cases to judge dielectric constant κ. No formation energy or thermal conductivity was compared.", "properties": {"density": {"bar": "met", "least_change_taken_as_resolved": "10%"}, "Young's modulus": {"bar": "missed, with an error in a change of 20%, against a bar of 13% and 44% for predicting no change", "least_change_taken_as_resolved": "22%"}, "refractive index": {"bar": "missed, with an error in a change of 11%, against a bar of 3.5% and 22% for predicting no change", "least_change_taken_as_resolved": "13%"}, "mean bond length": {"bar": "missed, with an error in a change of 2.7% among films, against a bar of 2% and 22% for predicting no change", "least_change_taken_as_resolved": "4%"}, "mean coordination number": {"bar": "missed, with an error in a change of 13% (15% among films), against a bar of 10% and 69% for predicting no change", "least_change_taken_as_resolved": "17%"}}, "failed": {"Tauc gap, between like materials": "an error in a change of 29%, against a bar of 9% and 24% for predicting no change"}}, "remarks": ["Tauc's line is fitted to the cells' mean r²SCAN spectrum of independent electrons, raised by that much, where α is 100,000 to 400,000 cm⁻¹."], "density_g_per_cm3": {"mean": 4.58, "standard_error": 0.031, "cells": 6}, "youngs_modulus_gpa": {"mean": 14.367, "standard_error": 0.608, "cells": 6}, "refractive_index": {"mean": 3.005, "standard_error": 0.036, "cells": 4}, "static_dielectric_constant": {"mean": 14.673, "standard_error": 1.503, "cells": 4}, "tauc_gap_ev": {"mean": 1.356, "standard_error": 0.05, "cells": 4}, "mean_coordination": {"mean": 2.323, "standard_error": 0.011, "cells": 6}, "mean_bond_length_angstrom": {"mean": 2.46, "standard_error": 0.003, "cells": 6}, "formation_energy_ev_per_atom": {"mean": -0.005, "standard_error": 0.004, "cells": 6}, "neighbours": {"As": {"As": {"number": 0.075, "median_distance_angstrom": 2.511}, "Se": {"number": 2.828, "median_distance_angstrom": 2.43}, "Te": {"number": 0.113, "median_distance_angstrom": 2.663}}, "Se": {"As": {"number": 1.511, "median_distance_angstrom": 2.43}, "Se": {"number": 0.167, "median_distance_angstrom": 2.354}, "Te": {"number": 0.307, "median_distance_angstrom": 2.565}}, "Te": {"As": {"number": 0.318, "median_distance_angstrom": 2.663}, "Se": {"number": 1.621, "median_distance_angstrom": 2.565}, "Te": {"number": 0.212, "median_distance_angstrom": 2.857}}}, "spectrum": {"note": "Near and below the gap it includes the defect states that so fast a quench leaves.", "photon_energy_ev": [0.4, 0.9, 1.4, 1.9, 2.4, 2.9, 3.4, 3.9, 4.4], "epsilon_2": [0.0, 1.343, 1.041, 2.899, 6.139, 9.048, 10.212, 10.169, 9.647]}, "notes_on_the_results": {"remarks": ["HSE06's highest filled and lowest empty levels at Γ, which may be a defect's, lie 1.31, 1.10, 1.60, 0.63 eV apart in the cells. It puts the six levels on each side of the gap 0.47 eV further apart, on average, than r²SCAN does.", "The cells' own indices are 2.991, 3.053, 2.906, 3.066, and those cells' mean density is 4.548 g/cm³."]}, "run_times": ["melt and quench on a learned NEP in LAMMPS, and an anneal on PET-MAD-S 1.6, 6 runs (98 to 102 atoms): 890 to 1,255 s each on 4 vCPUs (AMD EPYC).", "r²SCAN+rVV10 relaxation in VASP, 6 runs (98 to 102 atoms): 432 to 1,828 s each on 16 vCPUs (AMD EPYC, Intel Xeon).", "r²SCAN response to a field in VASP, 4 runs (98 to 102 atoms): 1,285 to 3,753 s each on 16 vCPUs (AMD EPYC, Intel Xeon).", "r²SCAN+rVV10 force constants in VASP, 4 runs (98 to 102 atoms): 477 to 758 s each on 16 vCPUs (AMD EPYC, Intel Xeon).", "r²SCAN+rVV10 elastic constants in VASP, 6 runs (98 to 102 atoms): 671 to 1,353 s each on 16 vCPUs (AMD EPYC, Intel Xeon).", "HSE06 levels in VASP, 4 runs (98 to 102 atoms): 173 to 271 s each on 16 vCPUs (AMD EPYC, Intel Xeon).", "r²SCAN optical spectrum in VASP, 4 runs (98 to 102 atoms): 404 to 772 s each on 16 vCPUs (AMD EPYC, Intel Xeon)."]}